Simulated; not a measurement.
{"formula": "La2RuAl", "space_group": "Cm", "property": "magnetic ground state among collinear orders", "method": {"name": "r²SCAN", "program": "dft", "known_error": "On metals with no moment on V to Ni or in an f shell in our tests, it told rightly whether a magnet has a net moment or is an antiferromagnet in 4 of 7, gave moments to 7 of 18 that have no magnetic order, and made weak magnets' moments several times too large. Its competing phases and elements may have used any of our builds. Put on one zero, their energies agreed within 0.13 meV per atom in nine of ten, but about one magnetic run in fifty ended in another state."}, "notes": ["The moments are spins alone, and a site's is that within a sphere whose radius is about 0.4 of its atom's shortest bond.", "A label such as La1 counts that element's sites, in the structure's order.", "The polarisation is averaged over about 0.1 eV."], "caution": "Some of these results are doubtful; see the notes after them.", "values": {"magnetic_order": "ferromagnetic", "kind_of_order_is_decided_in_this_method": false, "net_moment_μB_per_formula_unit": 0.52, "magnetisation_T": 0.052, "site_moments_μB": {"La1": 0.04, "La2": 0.05}, "spin_polarisation_at_fermi_level_percent": 0, "list_of_orders": [{"order": "parallel spins", "energy_meV_per_magnetic_atom": -3.3}, {"order": "no moments", "energy_meV_per_magnetic_atom": 0}]}, "structure": {"cell": {"a": 8.466, "b": 3.881, "c": 7.583, "beta": 108.33}, "sites": [["La", "2a", 0, 0, 0], ["La", "2a", 0.1518, 0, 0.5366], ["Ru", "2a", 0.4748, 0, 0.2646], ["Al", "2a", 0.7777, 0, 0.2694]], "relaxed_in": "r²SCAN", "starting_structure": "a calculated one from the Alexandria database"}, "ground_state": {"method": "r²SCAN", "program": "dft", "energy_above_hull_meV_per_atom": 100}, "notes_on_the_results": {"notes": ["By their coarse meshes of k-points, the list's energies can be several meV off.", "Another structure of this formula, one built by analogy with a form of Ce₂RuAl, in space group P6_3cm, lies 69 meV per atom below the crystal.", "The magnetic order is undecided, since the lowest states are too close to rank with confidence. One of them has no moments, and the values are for another. DFT often gives a metal weak moments that the real one lacks, so this one's may not be real.", "No state is clearly lower than this one, of those found from seven collinear starts. The list's distances and energies, per La, are from rougher runs with fewer k-points, on the structure relaxed from parallel spins. With the two compared states relaxed and with the full k-points, the best other state lies 3.9 meV per La higher. Most of the moment lies outside the spheres of the atoms that count as magnetic, so these energies aren't couplings between those atoms' spins. One rougher run, whose opposed spins are slight within the atomic spheres, ended 1.5 meV per La above parallel spins, and isn't counted among the other states."]}}